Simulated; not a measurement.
{"formula": "CaCl2·6H2O", "space_group": "P321", "property": "Raman spectrum", "method": {"name": "harmonic modes at Γ, from force constants by displacements in r²SCAN+rVV10, and Born charges and Raman tensors by perturbation theory in r²SCAN, with Placzek's formula for a powder's areas at 532 nm and 300 K, off resonance", "program": "The DFT code, with our own scripts for the modes, their symmetries and their areas", "known_error": "In our tests on 40 insulators, half of 110 measured Raman lines were met within 1.4%, and nine in ten within 7%; the line of largest area was the one that is measured strongest in 8 of 10 crystals (whose spectra we took from memory), and no efficiency was set against a measured one."}, "notes": ["Strongest means of largest area. Widths aren't calculated, and a narrow line may stand taller.", "Only a few kinds of bond are examined in naming a mode's motion, so it may also stretch others.", "Stability away from Γ wasn't calculated.", "The remaining notes are on the crystal's structure and ground state.", "The gap in r²SCAN+rVV10 is typically 20 to 30% too narrow, by our tests."], "structure": {"cell": {"a": 7.796, "c": 3.835}, "sites": [["Ca", "1a", 0, 0, 0], ["O", "3e", 0.3126, 0, 0], ["O", "3f", 0.7867, 0, 0.5], ["H", "6g", 0.0997, 0.4374, 0.8975], ["H", "6g", 0.1137, 0.7674, 0.4731], ["Cl", "2d", "1/3", "2/3", 0.5659]], "relaxed_in": "r²SCAN+rVV10", "starting_structure": "a measured one from the Crystallography Open Database"}, "values": {"lines_allowed_by_symmetry": 29, "strongest_line_cm-1": 3576, "strongest_line_percent_of_area": 37, "strongest_line_efficiency_1e-9_per_cm_per_sr": 140, "total_efficiency_1e-9_per_cm_per_sr": 370, "lines": [{"frequency_cm-1": 98, "symmetry": "A1", "area_percent_of_strongest": 4, "kinetic_energy_and_motion": "Cl 99%"}, {"frequency_cm-1": 111, "symmetry": "E", "area_percent_of_strongest": 6, "kinetic_energy_and_motion": "Cl 63%, O 30%"}, {"frequency_cm-1": 133, "symmetry": "E", "area_percent_of_strongest": 7, "kinetic_energy_and_motion": "O 61%, Cl 20%; shifts H₂O groups"}, {"frequency_cm-1": 147, "symmetry": "E", "area_percent_of_strongest": 4, "kinetic_energy_and_motion": "O 41%, Cl 33%, Ca 22%"}, {"frequency_cm-1": 185, "symmetry": "E", "area_percent_of_strongest": 3, "kinetic_energy_and_motion": "O 84%; shifts H₂O groups"}, {"frequency_cm-1": 213, "symmetry": "E", "area_percent_of_strongest": 5, "kinetic_energy_and_motion": "O 76%; shifts H₂O groups"}, {"frequency_cm-1": 245, "symmetry": "E", "area_percent_of_strongest": "<1", "kinetic_energy_and_motion": "O 66%, Cl 20%; shifts H₂O groups"}, {"frequency_cm-1": 250, "symmetry": "A1", "area_percent_of_strongest": 2, "kinetic_energy_and_motion": "O 88%; shifts H₂O groups"}, {"frequency_cm-1": 267, "symmetry": "E", "area_percent_of_strongest": "<1", "kinetic_energy_and_motion": "O 63%, H 16%; shifts H₂O groups"}, {"frequency_cm-1": 290, "symmetry": "A1", "area_percent_of_strongest": "<1", "kinetic_energy_and_motion": "O 89%; shifts H₂O groups"}, {"frequency_cm-1": 319, "symmetry": "E", "area_percent_of_strongest": 5, "kinetic_energy_and_motion": "O 67%, Ca 21%; shifts H₂O groups"}, {"frequency_cm-1": 411, "symmetry": "E", "area_percent_of_strongest": 2, "kinetic_energy_and_motion": "H 97%; turns H₂O groups"}, {"frequency_cm-1": 441, "symmetry": "E", "area_percent_of_strongest": "<1", "kinetic_energy_and_motion": "H 93%; turns H₂O groups"}, {"frequency_cm-1": 462, "symmetry": "A1", "area_percent_of_strongest": 5, "kinetic_energy_and_motion": "H 99%; turns H₂O groups"}, {"frequency_cm-1": 530, "symmetry": "E", "area_percent_of_strongest": 17, "kinetic_energy_and_motion": "H 89%; turns H₂O groups"}, {"frequency_cm-1": 578, "symmetry": "E", "area_percent_of_strongest": "<1", "kinetic_energy_and_motion": "H 91%; turns H₂O groups"}, {"frequency_cm-1": 706, "symmetry": "E", "area_percent_of_strongest": 3, "kinetic_energy_and_motion": "H 99%; turns H₂O groups"}, {"frequency_cm-1": 711, "symmetry": "A1", "area_percent_of_strongest": 8, "kinetic_energy_and_motion": "H 100%; turns H₂O groups"}, {"frequency_cm-1": 723, "symmetry": "E", "area_percent_of_strongest": 5, "kinetic_energy_and_motion": "H 95%; turns H₂O groups"}, {"frequency_cm-1": 1612, "symmetry": "A1", "area_percent_of_strongest": 2, "kinetic_energy_and_motion": "H 93%; bends H₂O groups"}, {"frequency_cm-1": 1616, "symmetry": "E", "area_percent_of_strongest": 1, "kinetic_energy_and_motion": "H 93%; bends H₂O groups"}, {"frequency_cm-1": 1653, "symmetry": "A1", "area_percent_of_strongest": "<1", "kinetic_energy_and_motion": "H 94%; bends H₂O groups"}, {"frequency_cm-1": 1656, "symmetry": "E", "area_percent_of_strongest": 2, "kinetic_energy_and_motion": "H 93%; bends H₂O groups"}, {"frequency_cm-1": 3506, "symmetry": "A1", "area_percent_of_strongest": 3, "kinetic_energy_and_motion": "H 96%; stretches O–H symmetrically"}, {"frequency_cm-1": 3508, "symmetry": "E", "area_percent_of_strongest": 3, "kinetic_energy_and_motion": "H 96%; stretches O–H symmetrically"}, {"frequency_cm-1": 3526, "symmetry": "E", "area_percent_of_strongest": 15, "kinetic_energy_and_motion": "H 96%; stretches O–H symmetrically"}, {"frequency_cm-1": 3541, "symmetry": "E", "area_percent_of_strongest": 37, "kinetic_energy_and_motion": "H 93%; stretches O–H antisymmetrically"}, {"frequency_cm-1": 3566, "symmetry": "E", "area_percent_of_strongest": 27, "kinetic_energy_and_motion": "H 92%; stretches O–H antisymmetrically"}, {"frequency_cm-1": 3576, "symmetry": "A1", "area_percent_of_strongest": 100, "kinetic_energy_and_motion": "H 96%; stretches O–H symmetrically"}], "optical_modes_by_where_symmetry_allows_them": {"Raman": "9A1", "infrared": "11A2", "Raman and infrared": "20E"}, "mean_electronic_permittivity": 2.44}, "ground_state": {"method": "r²SCAN+rVV10", "program": "dft", "energy_above_hull_meV_per_atom": 0, "magnetic_order": "none"}, "notes_on_the_results": {"notes": ["In the vibration at 3576 cm⁻¹, with the largest move of an atom taken as 0.1 Å, the first-order changes of length include +0.10 Å for O–H (0.97 to 0.98 Å long).", "For the three strongest lines, the sites with at least 15% of the kinetic energy are: H2 (49%) and H1 (47%) in the A1 line at 3576 cm⁻¹; H2 (79%) in the E line at 3541 cm⁻¹; H1 (90%) in the E line at 3566 cm⁻¹. An element's sites are numbered in the structure's order.", "Polar modes are given at their transverse frequencies, with only the Raman area that is scattered within about 15 cm⁻¹ of those. Their longitudinal and oblique waves scatter at other frequencies, up to 3668 cm⁻¹, and are left out of the lines, the total and the shares."]}, "run_times": {"this_property": ["r²SCAN+rVV10 finite-difference Γ-point phonons with their ground state (21 atoms, 45 k-points): 48 s on 16 vCPUs (AMD EPYC).", "r²SCAN DFPT permittivity and Born charges with their ground state (21 atoms, 45 k-points, further k-points of its own for the field's response): 8 s on 16 vCPUs (AMD EPYC).", "r²SCAN DFPT Raman tensors and χ⁽²⁾ with their ground state (21 atoms, 16 k-points, 54-point k-mesh for the density and further k-points of its own for the field's response): 29 s on 16 vCPUs (AMD EPYC).", "Together these used 23 vCPU-minutes."]}}